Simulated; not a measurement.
{"formula": "Cu3VSe4", "space_group": "P-43m", "property": "point defect", "of": {"defect": "interstitial Cu"}, "method": {"name": "HSE06 supercell at one k-point, with the atoms held where r²SCAN left them after a search in PBEsol, and corrected for its size", "program": "VASP 6.6.1, with our DFT code for the band gap and the permittivities, and pydefect 0.10.1 for the correction", "known_error": "This sort of defect wasn't checked systematically, but donors' levels deeper than 0.1 eV were 0.3 eV from measured ones on average, and anion vacancies' 0.5 eV."}, "notes": ["Charges from +3 to −1 were calculated, in a supercell of 48 atoms whose images lie 9.7 Å apart. There, at one mean-value k-point, away from Γ, VASP relaxed ten defect structures with PBEsol, and then, with r²SCAN, the best at each charge that the defect held. A relaxation stops, often at its first step in the second functional, once it is predicted to gain under 4 meV more in the first or 8 meV in the second, and that gain is counted. One that runs out of steps may have up to 50 meV left. The size correction (after Kumagai and Oba) uses a static permittivity of 8.1.", "Where Cu has a partly filled d or f shell, its levels are less sure, since its structures and spins come from semilocal functionals, and a hybrid too can misplace such a shell.", "Each charge's spin was chosen at a k-point that splits degenerate levels, and in PBEsol unless another came close there, so a higher one may be the true one. Only its likeliest places were calculated, so a lower one may have been missed. Only the nearest neighbours are listed, so longer bonds may be left out.", "The remaining notes are on the crystal's structure and ground state.", "r²SCAN puts Cu's and Ag's filled d levels too high, so such a compound's gap is typically 0.6 to 1.1 eV too narrow, and can close."], "values": {"host_band_gap_eV": 1.73, "stable_charges": [1, 0, -1], "transition_levels": [{"charges": "+1/0", "above_valence_band_eV": 0.81, "below_conduction_band_eV": 0.92}, {"charges": "0/-1", "above_valence_band_eV": 1.05, "below_conduction_band_eV": 0.68}]}, "structure": {"cell": {"a": 5.582}, "sites": [["Cu", "3c", 0, 0.5, 0.5], ["V", "1b", 0.5, 0.5, 0.5], ["Se", "4e", 0.2573, 0.2573, 0.2573]], "relaxed_in": "r²SCAN", "starting_structure": "a calculated one from the Materials Project"}, "ground_state": {"method": "r²SCAN", "program": "our DFT code", "energy_above_hull_meV_per_atom": 0, "magnetic_order": "none"}, "notes_on_the_results": {"notes": ["VASP then ran HSE06 on three of the defect's structures and on the perfect cell, with the atoms held. Those are the states that were stable in r²SCAN or might become so, with any other spin that lay lowest in PBEsol but that neither of the two could hold, and the hybrid hasn't tested any other charge. The valence-band top is the perfect cell's highest level, moved by r²SCAN's step from its k-point to the true top, and the gap of 1.7 eV is HSE06's by our DFT code.", "As the Fermi level rises through the gap, the defect's charge goes from +1 to 0, then −1. (+1/0) lies 0.81 eV above the valence-band top and 0.92 eV below the conduction-band bottom. (0/−1) lies 1.05 eV above the valence-band top and 0.68 eV below the conduction-band bottom.", "Counting from the valence-band top, the study from r²SCAN's energies, in the same gap, has (+1/0) at 1.09 eV; (0/−1) at 1.36 eV.", "At a charge of +1, it has 3 Se at 2.54 Å, 3 Cu at 2.60 Å and 1 V at 2.98 Å. At a charge of 0, with one unpaired electron and 74% of the atoms' spin on one V, it has 3 Se at 2.53 Å, 3 Cu at 2.61 Å and 1 V at 2.98 Å. At a charge of −1, with two unpaired electrons and 79% of the atoms' spin on two V, it has 3 Se at 2.53 Å, 3 Cu at 2.60 Å and 1 V at 2.99 Å."]}, "run_times": {"this_property": ["Our DFT code, r²SCAN single point (8 atoms, 54 k-points): 7 s on 4 vCPUs (AMD EPYC).", "Our DFT code, HSE06 single point with band energies (8 atoms, 5×5×5 k-mesh, bands at 4 k-points): 63 s on 16 vCPUs (AMD EPYC).", "Our DFT code, r²SCAN single point with band energies (8 atoms, 108 k-points, bands at 4 k-points): 13 s on 4 vCPUs (Intel Xeon).", "Our DFT code, r²SCAN DFPT Γ-point phonons, permittivity and Born charges with their ground state (8 atoms, 128 k-points, further k-points of its own for the field's response): 59 s on 4 vCPUs (AMD EPYC 9R45).", "pydefect, finite-size charge corrections, 14 runs: 2 to 4 s each on 4 vCPUs, summing to 42 s.", "Its runs, timed or not, include those on the perfect crystal, and the semilocal search for the defect's structures."]}}